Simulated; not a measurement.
{"formula": "CaMnZnP", "space_group": "P4/nmm", "property": "magnetic ground state among collinear orders", "method": {"name": "r²SCAN", "program": "dft", "known_error": "On metals of V to Ni other than oxides and halides in our tests, it told rightly whether a magnet has a net moment or is an antiferromagnet in 82 of 96, made strong magnets' net moments 14% too large on average, and gave moments to 13 of 22 that have no magnetic order. Its competing phases and elements may have used any of our builds. Put on one zero, their energies agreed within 0.13 meV per atom in nine of ten, but about one magnetic run in fifty ended in another state."}, "notes": ["The moments are spins alone, and a site's is that within a sphere whose radius is about 0.4 of its atom's shortest bond.", "Plain r²SCAN's moments in the antiferromagnetic metals that we tested were about right where the measured ones are large, but 1 to 2 μB too high where those are about 2 μB or less. Plain r²SCAN also gives moments, small or large, to many metals that have no magnetic order."], "caution": "Some of these results are doubtful; see the notes after them.", "values": {"magnetic_order": "antiferromagnetic", "kind_of_order_is_decided_in_this_method": true, "net_moment_μB_per_formula_unit": 0.0, "site_moments_μB": {"Mn": [3.41, -3.41]}, "list_of_orders": [{"order": "the ground state's order (spins opposed in all of the Mn–Mn pairs at 2.69 Å, none at 3.81 Å and none at 11.07 Å)", "energy_meV_per_magnetic_atom": -378}, {"order": "spins opposed in all of the Mn–Mn pairs at 2.69 Å, none at 3.81 Å and all at 11.07 Å", "energy_meV_per_magnetic_atom": -368}, {"order": "spins opposed in half of the Mn–Mn pairs at 2.69 Å, all at 3.81 Å and all at 11.07 Å", "energy_meV_per_magnetic_atom": -301}, {"order": "spins opposed in half of the Mn–Mn pairs at 2.69 Å, half at 3.81 Å and all at 11.07 Å", "energy_meV_per_magnetic_atom": -268}, {"order": "parallel spins", "energy_meV_per_magnetic_atom": 0}]}, "structure": {"origin_choice": 2, "cell": {"a": 3.806, "c": 11.073}, "sites": [["Ca", "2c", 0.25, 0.25, 0.255], ["Mn", "2a", 0.75, 0.25, 0], ["Zn", "2b", 0.75, 0.25, 0.5], ["P", "2c", 0.25, 0.25, 0.8666]], "relaxed_in": "r²SCAN", "starting_structure": "a calculated one from the Alexandria database"}, "ground_state": {"method": "r²SCAN", "program": "dft", "energy_above_hull_meV_per_atom": 138}, "notes_on_the_results": {"notes": ["By their coarse meshes of k-points, the list's energies can be several meV off.", "Spins are opposed in all of the Mn–Mn pairs at 2.69 Å and in none at 3.81 Å. The spins form alternating (100) layers, 1.9 Å apart.", "This is the lowest state found from 25 collinear starts. The list's distances and energies, per Mn, are from rougher runs with fewer k-points, on one structure close to the final one. With the two compared states relaxed and with the full k-points, this state lies 229 meV per Mn below parallel spins. The list leaves out further states, from +6.1 up."]}}